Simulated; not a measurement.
{"formula": "Ba2Ge", "space_group": "Fm-3m", "property": "orbital make-up of the electronic states", "method": {"name": "r²SCAN, with Löwdin's projections of the states", "program": "our DFT code", "known_error": "In our tests on 61 crystals, our DFT code and VASP agreed within 0.05 eV on a centre and 1 point on a share nine times in ten, but another choice of orbitals often changes a share by 10 to 60% of itself, and typically moves a centre by 0.1 eV, or by 0.3 for an early metal's d and 0.7 for a metal's p."}, "notes": ["Our DFT code projects the states on free atoms' orbitals, made orthogonal by Löwdin's method, and our own script averages over energy, so counts and shares are approximate.", "A shell's centre is the mean energy of the middle 80% of its filled states, over all its element's atoms, and its marks are the means around their 10% and 90% points. Its count includes its share of the bonds, so a formally empty shell has one too.", "Energies are from the valence-band top, and states are counted down to −17 eV. A shell may have gaps between its marks, so its centre is a mean and needn't be a level. Weight in a distant band can pull a mark far out, and the centre too.", "The shares of the highest filled and the lowest empty state are means over any states that are degenerate with them. Those within 0.3 eV can differ, since a flatter band nearby can outweigh that state.", "The rest of the states lies in shells that aren't named, such as most elements' outer s, or in no orbital, as between the atoms. Most metals' empty p shells aren't projected on, so their neighbours' counts and shares take in part of that weight.", "The empty d shell of Ba is projected on for the shares, and not for the counts.", "The d shell of Ba is wide enough to take in part of the neighbours' states, so its weight in the filled states can be too high.", "These states are calculated without spin–orbit coupling, which would split Ba 5p."], "caution": "The crystal's structure or ground state is in some doubt; see the notes after the results.", "values": {"filled_shells": {"Ba 5p": {"electrons_per_atom": 6.0, "centre_eV": -14.1, "lower_mark_eV": -14.4, "upper_mark_eV": -13.8}, "Ge 4s": {"electrons_per_atom": 1.7, "centre_eV": -7.0, "lower_mark_eV": -7.2, "upper_mark_eV": -6.9}, "Ge 4p": {"electrons_per_atom": 4.4, "centre_eV": -0.84, "lower_mark_eV": -1.8, "upper_mark_eV": -0.3}}, "shares_within_0.3_eV_of_the_valence_band_top_percent": {"Ge 4p": 68, "Ba 5d": 26, "the rest": 5}, "shares_within_0.3_eV_of_the_conduction_band_bottom_percent": {"Ba 5d": 76, "Ge 4p": 11, "Ge 4s": 3, "the rest": 10}, "shares_of_the_highest_filled_state_percent": {"Ge 4p": 81, "Ba 5d": 13, "the rest": 6}, "shares_of_the_lowest_empty_state_percent": {"Ba 5d": 71, "Ge 4s": 13, "the rest": 15}}, "structure": {"cell": {"a": 8.019}, "sites": [["Ba", "8c", 0.25, 0.25, 0.25], ["Ge", "4a", 0, 0, 0]], "relaxed_in": "r²SCAN", "starting_structure": "a calculated one from the Alexandria database"}, "ground_state": {"method": "r²SCAN", "program": "our DFT code", "energy_above_hull_meV_per_atom": 37, "magnetic_order": "none"}, "notes_on_the_results": {"notes": ["The highest energy at which Ba 5p holds most of the states is −13.69 eV, and the next band begins 6.30 eV above that.", "The remaining notes are on the crystal's structure and ground state.", "The crystal lies 37 meV per atom above another structure of this formula, a measured one (COD 7222934) in space group Pnma.", "In r²SCAN, a gap as narrow as this crystal's is often half the real one, or less."]}, "run_times": {"this_property": ["Our DFT code, r²SCAN single point with density of states, 2 runs (3 atoms, 7×7×7 k-mesh, 12×12×12 k-mesh for the density of states): 20 s each on 4 vCPUs (Intel Xeon).", "Of these, the runs added for the analysis of the shells (methods run: r²SCAN) used 80 vCPU-seconds.", "Of these, the runs added for the analysis of the band edges (methods run: r²SCAN) used 80 vCPU-seconds.", "A calculation may also rest on runs that weren't added for it."]}}